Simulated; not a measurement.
{"film": "amorphous In–Ga–Zn oxide (In:Ga:Zn = 1:3:2)", "defect": "an oxygen vacancy", "method": "Plane-wave PAW DFT in VASP 6.6.1, with the potentials In_d, Ga_d_GW, Zn, O and H, at 450 eV, in a periodic amorphous cell of about 72 metal atoms, made self-consistent at the one k-point (¼, ¼, ¼). Each run begins with a rough one in PBEsol, which in a charged cell gives a BRMIX warning, as it starts from neutral atoms. Every run is a single point at a structure that r²SCAN relaxed in our DFT code, in a cell that a learned potential had quenched. A defect's structure is a minimum from a search about one site. It needn't be the lowest there, nor its charge the stable one. The cell has one defect for about 100 O, and a uniform background cancels any charge. Its O are matched to the perfect film's by the least movement, which also names any vacant site, and a distance from the defect is from the nearest of that site and its H. r²SCAN and LAK are meta-GGAs, and HSE06 is a screened hybrid. A shift is a core electron's binding energy, as XPS sees it, less its element's mean in the perfect cell. An initial-state shift has no hole, and is that of the depth of r²SCAN's 1s level, for the metals too. A shift with the hole comes from the cost in total energy of taking an electron from one atom's O 1s, In 3d, Ga 2p or Zn 2p shell and out of the cell, while the valence electrons relax, without spin, and the atoms and the other core electrons are held. That cost less the 1s level's depth is set against its mean over eight O, or two atoms of that metal, drawn at random from the perfect cell, and the difference is added to the initial-state shift. A defect's cell is aligned with the perfect one on the levels of the half of the atoms that lie furthest from the defect. The atoms described are any hydroxyl's O, the nearest metal to any H on metal and, where electrons are trapped, the nearby metal or pair of metals whose spheres gain most s electrons in r²SCAN. Beside an H, those must also match the metals that hold the electrons in our DFT code. If that leaves no O or no metal, the most changed one is added, which is that within 4 Å whose 1s level the defect moves most, up or down. In, Ga and Zn count as bonded to O within 2.65, 2.35 and 2.5 Å, and to H within 2.45, 2.2 and 2.25, and H to O within 1.3.", "film's_making": "The film is modelled by 8 cubic, periodic and stoichiometric cells of 168 atoms, with no surface and no hydrogen of their own. A learned potential cooled each from a melt, at 10 K/ps from 1,900 to 700 K, at no pressure. r²SCAN relaxed the cells to zero pressure, though a cube keeps a shear stress of about 1 GPa, and aged them: it put a vacancy (neutral, and +2) or a proton at each O, or a hydride beside each metal atom, relaxed, undid that and relaxed again, and kept any form that was over 0.04 eV lower with no O–O or metal–metal bond. A wider search can still find lower ones. A sputtered or ALD film isn't made so, and its structure may differ.", "known_errors": "An initial-state shift can have the wrong sign beside a defect: in our first 450 or so defects, r²SCAN's hole added 0.4 to 1.0 eV at a hydroxyl, and took 0.3 to 1.0 eV from a metal with trapped electrons, 0.2 ± 0.1 from a hydride's metal and 0.1 ± 0.2 from an O beside a vacancy. Beside a charged defect that was alone, with no free carriers, the shifts would be roughly 0.2 eV higher for each positive charge and lower for each negative one, which can be 100% of them, and that isn't added. The few drawn atoms leave the zero of the shifts with a hole unsure by about 0.04 eV, or 8% of a shift of 0.5 eV. In five defects' cells, a cutoff of 600 eV or four k-points moved r²SCAN's shifts by at most 0.01 eV, or 2% of their mean size. Between gases, such shifts were within about 5% of those of PySCF with all electrons, though each metal had only two or three gases. No larger cell was tried, and no second code has repeated a film.", "lab_check": "Against hydroxyls' measured O 1s shifts in eight crystalline hydroxides and oxyhydroxides, r²SCAN's were 14% (0.16 eV) off on average, mostly too small, which passes our bar of 25%. LAK's and HSE06's were 12% off. In amorphous InGaZnO₄, ZnGa₂O₄ and ZnAl₂O₄, seven separations of O 1s from a metal's line, less the same in that metal's own oxide, were 92% (0.23 eV) off in r²SCAN, which misses that bar, though the sources themselves scatter by 0.1 to 0.3 eV. The shifts of metal–metal bonds in GaSe and InSe had the right sign and were 33% too small, but are too few for a test. No shift at a vacancy or a hydride was checked.", "series": "XPS shifts: oxygen vacancies in amorphous In–Ga–Zn oxide (In:Ga:Zn = 1:3:2)", "cell": {"name": "cell 3, site 156", "atoms_with_no_defect": "In12 Ga36 Zn24 O96", "side_Å": 12.78, "film's_density_g/cm³": 5.48}, "charge": "0", "metals_about_the_vacant_site_in_the_perfect_film": "Ga3", "atoms_within_4_Å_of_the_defect_or_described_below,_by_their_numbers_in_this_cell,_xyz_in_Å": "the vacant site: 0.00 0.00 0.00; Ga 32: -0.35 -0.46 -1.32; Ga 13: -1.40 -0.39 0.90; Ga 24: 1.38 1.63 -0.24; O 148: 1.14 0.64 -1.97; O 121: 2.02 0.85 1.34; O 117: -0.19 2.68 0.07; O 120: -0.14 -2.20 -1.75; O 73: -1.72 0.23 -2.36; O 157: -2.33 1.13 1.44; O 149: -2.72 -1.33 -0.22; O 78: 2.27 -2.23 0.68; O 109: -2.03 -1.56 2.24; Ga 42: -1.54 2.79 1.34; Ga 19: 3.06 -0.73 1.45; Ga 16: -3.33 -0.38 -1.66; Ga 43: 2.84 -0.15 -2.43; Zn 53: -1.05 -3.53 -0.80; O 81: 3.57 0.71 -0.99; O 160: 1.96 3.17 -1.09; O 140: 0.54 -2.21 3.15", "atoms": [{"line": "O 1s of atom 148", "is": "the most changed O within 4 Å", "neighbours_(and_how_many_O_each_metal_has)": "Ga at 1.93 Å (4 O), Ga at 1.96 Å (3 O), Ga at 2.01 Å (4 O), In at 2.41 Å (5 O)", "from_the_defect_Å": 2.36, "in_the_perfect_film": "Ga at 1.85 Å (4 O), Ga at 1.86 Å (4 O), In at 2.15 Å (5 O)", "moved_from_there_Å": 0.6, "initial-state_shift_in_r²SCAN_eV": 1.01, "of_which_the_change_from_the_perfect_film_eV": 0.84, "shift_with_the_hole_eV": {"r²SCAN": 0.83, "LAK": 0.83, "HSE06": 0.86}}, {"line": "Ga 2p of atom 13", "is": "a metal with a share of the trapped electrons", "neighbours": "O at 1.87, 1.88 and 1.97 Å; nearest metal Ga at 2.47 Å", "from_the_defect_Å": 1.71, "in_the_perfect_film": "O at 1.83, 1.84, 1.86 and 1.88 Å; nearest metal Ga at 2.83 Å", "moved_from_there_Å": 0.17, "s_electrons_gained_in_r²SCAN": 0.11, "initial-state_shift_in_r²SCAN_eV": -0.12, "of_which_the_change_from_the_perfect_film_eV": -0.2, "shift_with_the_hole_eV": {"r²SCAN": -0.6, "LAK": -0.63, "HSE06": -0.63}}, {"line": "Ga 2p of atom 32", "is": "a metal with a share of the trapped electrons", "neighbours": "O at 1.80, 1.86 and 1.96 Å; nearest metal Ga at 2.47 Å", "from_the_defect_Å": 1.45, "in_the_perfect_film": "O at 1.78, 1.82, 1.86 and 1.88 Å; nearest metal Ga at 3.07 Å", "moved_from_there_Å": 0.49, "s_electrons_gained_in_r²SCAN": 0.07, "initial-state_shift_in_r²SCAN_eV": -0.13, "of_which_the_change_from_the_perfect_film_eV": 0.26, "shift_with_the_hole_eV": {"r²SCAN": -0.57, "LAK": -0.63, "HSE06": -0.62}}], "other_atoms_within_4_Å": {"columns": "the atom (and its neighbours), its distance from the defect in Å, its initial-state shift in r²SCAN, and the change in that from the perfect film, in eV", "rows": ["Ga 24 (4 O) 2.14 0.68 0.27", "O 121 (Ga2Zn) 2.57 0.60 0.24", "O 117 (Ga3) 2.69 0.12 0.19", "O 120 (GaZn2) 2.82 -0.80 -0.08", "O 73 (Ga2Zn) 2.94 -0.39 -0.13", "O 157 (Ga2Zn) 2.97 -0.28 -0.28", "O 149 (Ga3) 3.03 -0.55 -0.29", "O 78 (Ga2Zn) 3.25 0.31 0.05", "O 109 (Ga2Zn) 3.40 -0.39 -0.17", "Ga 42 (4 O) 3.46 -0.38 -0.01", "Ga 19 (4 O) 3.47 0.19 0.06", "Ga 16 (4 O) 3.74 -0.61 -0.24", "Ga 43 (4 O) 3.74 0.45 0.46", "Zn 53 (4 O) 3.77 -0.01 0.03", "O 81 (InGa2) 3.77 0.09 0.08", "O 160 (InGa2) 3.88 -0.23 -0.07", "O 140 (Ga2Zn) 3.89 -0.11 0.04"]}, "initial-state_shifts_in_r²SCAN_of_the_cell's_95_O": {"mean_change_from_the_perfect_film_of_the_12_within_4_Å_eV": 0.04, "greatest_eV": {"here": 1.01, "at_the_same_sites_in_the_perfect_film": 0.83}, "number_over_+0.8_eV": {"here": 3, "at_the_same_sites_in_the_perfect_film": 1}}, "mean_seconds_for_one_hole_on_16_vCPUs,_with_the_last_two_starting_from_r²SCAN's_orbitals": {"the start in PBEsol": 236, "r²SCAN": 515, "LAK": 418, "HSE06": 2484}, "run_times": ["r²SCAN ground state, with core levels and field gradients, in VASP, 2 runs (167 to 168 atoms): 442 to 757 s each on 16 vCPUs (AMD EPYC).", "single points with a core hole in r²SCAN, then LAK, then HSE06, in VASP, 3 runs (167 atoms): 2,698 to 4,384 s each on 16 vCPUs (AMD EPYC, Intel Xeon).", "LAK ground state, with core levels and field gradients, in VASP (167 atoms): 866 s on 16 vCPUs (AMD EPYC).", "HSE06 ground state, with core levels and field gradients, in VASP (167 atoms): 2,039 s on 16 vCPUs (AMD EPYC)."]}